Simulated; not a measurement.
{"formula": "MnNi4Al", "space_group": "C2/m", "property": "altermagnetism and spin splitting", "method": {"name": "r²SCAN", "program": "dft", "known_error": "Its classing of a given order agreed with a second analysis for all 137 antiferromagnets in our tests, so it is as sure as the calculated order and structure."}, "notes": ["The remaining notes are on the crystal's structure and ground state.", "r²SCAN can give a metal moments that are too large, or that the real one lacks, and can choose the wrong order."], "structure": {"cell": {"a": 8.085, "b": 3.413, "c": 5.189, "beta": 108.38}, "sites": [["Mn", "2a", 0, 0, 0], ["Ni", "4i", 0.3321, 0, 0.1661], ["Ni", "4i", 0.3345, 0, 0.6648], ["Al", "2c", 0, 0, 0.5]], "relaxed_in": "r²SCAN", "starting_structure": "a calculated one from the Alexandria database"}, "values": {"is_altermagnet": false, "largest_spin_moment_within_a_sphere_μB": 3.44}, "ground_state": {"method": "r²SCAN", "program": "dft", "energy_above_hull_meV_per_atom": 88, "magnetic_order": "antiferromagnetic"}, "notes_on_the_results": {"notes": ["In the calculated order, spins are parallel out to 3.41 Å, and opposed in all of the Mn–Mn pairs at 4.39 Å and in none at 5.19 Å. The real crystal's pattern can be another.", "It isn't an altermagnet, since a translation takes one spin's atoms to the other's, which makes the two spins' bands the same at every k-point. None of the orders that were searched is one."]}}